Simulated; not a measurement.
{"title": "Selective deposition: a molecule's loss from a full layer of Si(nPr)Cl₃ [trichloro(propyl)silane] on amorphous HfO₂ with 6.7 OH per nm², by H₂O [water]", "notation": "A star marks what is bound to the surface. Where an atom or a bond is called the face's, it may be the layer's.", "scope": "Only a few sorts of loss were searched, and “the by-product” is whatever leaves the layer. No other isomer of what leaves was searched.", "series": [{"series": "Selective deposition: a molecule's loss from a layer of Si(nPr)Cl₃ [trichloro(propyl)silane] on each surface, by H₂O [water]", "what_changes": "the surface"}, {"series": "Selective deposition: a molecule's loss from a layer of each inhibitor on amorphous HfO₂ with 6.7 OH per nm², by H₂O [water]", "what_changes": "the inhibitor"}, {"series": "Selective deposition: a molecule's loss from a layer of Si(nPr)Cl₃ [trichloro(propyl)silane] on amorphous HfO₂ with 6.7 OH per nm², by each co-reactant", "what_changes": "the co-reactant"}], "method": {"slab": "The slab was cut from a glass that the learned potential PET-MAD-S 1.6 quenched from the melt, and that r²SCAN+rVV10 relaxed to zero stress. Its lower part is held, and carries three split water molecules. That potential placed the water, and annealed the slab, and r²SCAN+rVV10 then chose among several forms. It carries a layer of SiC₃H₇Cl₂ from Si(nPr)Cl₃, held by Si–O bonds, in place of some of the face's H (Si(nPr)Cl₃ + H* → SiC₃H₇Cl₂* + HCl), with 3 in the cell, or 2.5 per nm². Learned potentials proposed that packing, and it's full by our own criterion. For each sort of loss up to three molecules were tried, from the half that the potential finds better held (or the nearest pairs, for a disulfide), and the easiest is given. A weaker one may go sooner, and the last ones later. For this record DFT relaxed all but the 49 held atoms of the slab's 141 (Hf₂₈Si₃C₉H₃₂O₆₃Cl₆), in a periodic cell of 11.05 by 10.82 Å at 92° (1.19 nm²) that is 32.5 Å high.", "dft": "Plane-wave PAW DFT, with a cutoff of 540 eV (around which the plane waves fade out), the Γ point alone, Gaussian smearing of 0.01 eV and a dipole correction. Each gas is one molecule in a box, at the same cutoff. Structures were converged on r²SCAN+rVV10's own forces, to 0.03 eV/Å unless a doubt says otherwise, by our optimiser, in which a learned potential only chooses the next point. Each energy is then a single point with a search for lower electronic states, magnetic ones included. The values in HSE06-D3(BJ), optB88-vdW, rev-vdW-DF2 and ωB97M-V are such single points on r²SCAN+rVV10's structures, and not those methods' own minima or saddles.", "search_for_poses": "The bound state is the lowest unreacted one that the searches for reactions met, so only places near the reacting sites were tried.", "search_for_reactions": "The sorts of reaction were chosen by rule, from the molecule's groups and the face's sites. Each was searched with the potential PET-MAD (PET-MAD-S 1.6, learned from r²SCAN without spin), with D3(BJ) added, from many docked starts at a few sites of each kind, by climbing from half-made bonds and by driving them. DFT followed the likeliest paths of the likeliest sorts, going by their tops and by how firmly their products are held. A product is its own path's, and a lower one may lie at another site. A saddle has a negative curvature in DFT, and was followed down on both sides. No barrier was searched for between the gas, the bound state and a path's own start. A lower path, or another reaction altogether, may exist.", "warnings": "The optimiser's points go through the program's interface for dynamics, which can warn of a trajectory's energy whenever the search jumps to an unrelated structure. A real change of electronic state at a given structure shows against its single point, and is then listed as a doubt.", "states": "All of these are r²SCAN+rVV10's, unless a key names another method. An atom's number is its place in the cell, and a bonded neighbour is any atom within about 1.3 times the sum of the covalent radii, which at a saddle can be a mere contact. Energies count from the surface before the step, with any arriving gas far away. An imaginary wavenumber is from DFT's curvature along a direction that the optimiser's model gave, so its size is a lower limit. A slab's gap and edges are those of the whole thin slab at its k-points, surface states and underside included, so they aren't the material's own. Where a molecule has no bound empty level, its LUMO is a state of its box. The dipole is the whole cell's, and is positive where its positive end is on top. Lists of vibrations hold the other atoms still, and so can give a smaller imaginary one. Positions are those of the molecule and the atoms that hold it, with the vacuum along +z."}, "known_errors": ["This method's transition states missed our check against measurements: r²SCAN+rVV10 put 18 of 19, mostly of small molecules on silicon and metals, lower against the gas than experiments do, and was off by 0.38 eV on average (76% of their mean size, or 3.7 decades in a rate at 250 °C), and rev-vdW-DF2 by 0.30 eV (59%). A second check judged r²SCAN+rVV10's mean errors by pass marks that we fixed beforehand. Its measurements are mostly of small molecules, and its desorptions mostly of weakly bound ones, near 200 K. The 55 free-energy barriers to desorption from metals were 22% off, mostly too high, which passes, but is no better than guessing one value for all (rev-vdW-DF2 was 30% off, mostly too low, and misses). Without Au and Ag r²SCAN+rVV10's error is 32%, which would miss. The 31 on bare oxides and graphite were 18% off, which passes (rev-vdW-DF2 was 29% off, and misses). The 20 prefactors of desorption were 1.5 decades off, mostly too high, which only just passes, but is no better than guessing one value for all. The 16 free-energy barriers to a first reaction on metals were 26% off, mostly too low, which misses (rev-vdW-DF2 was 26% off, mostly too low, and misses). The 14 free-energy barriers to a layer's decomposition on metals were 51% off, mostly too high, which misses, and is no better than guessing one value for all (rev-vdW-DF2 was 50% off, and misses). The worst was four times too high, in a perfect layer that left its fragments no free site, and 3 more layers gave no value. The 10 chances that a precursor reacts at a collision were 4.2 decades off, too high in 8, which misses, and is no better than guessing one value for all (rev-vdW-DF2 was 4.0 decades off, too high in 8, and misses). About half of those references are our estimates from the dose that saturates a face, whereas the calculation is for its best site. The 12 chances that H₂ or CH₄ reacts at a collision with a metal were 1.6 decades off, too high in 12, which passes (rev-vdW-DF2 was 1.0 decades off, too high in 10, and passes). The 43 full layers' densities were 27% off, which misses. On metals the outcome was right for 42 of 43 molecules that react on heating, and 18 of 27 that leave whole, which misses. Another 5 of its slowest cases hadn't ended. No rate was checked for a precursor of Mo, Ru or Hf, on a native oxide, or for any precursor on a layer.", "Outside the rates, energies are electronic ones, extrapolated to no smearing, with no zero-point, thermal or entropy terms and no spin–orbit coupling. They hold for this slab and coverage, and the slab's size wasn't varied for this case.", "The layer is one small, perfect patch, and its neighbours' rearranging adds noise to every energy. A molecule beside a gap, a step or an earlier loss may go much sooner. One that has made further bonds to the face or to its neighbours, which this layer leaves out, may go much later.", "These are calculated steps on ideal slabs, and no forecast of whether or where a film grows, even where the methods agree. A rule that we built on such steps called 22 of 50 published cases of selective deposition rightly (44%), where always saying “no selectivity” gets 25."], "doubts": ["This is one patch of 1.2 nm² of one glass, whose sites differ from each other and from other patches'.", "Some of these results are doubtful; see the notes after them."], "binding": {"value": {"quantity": "adsorption energy, which is negative where it binds. With its sign turned it's the barrier to desorption, if none lies in the way of adsorption", "eV": {"r²SCAN+rVV10": -0.83, "HSE06-D3(BJ)": -0.7, "optB88-vdW": -0.71, "rev-vdW-DF2": -0.64, "ωB97M-V": -0.8}, "agreement": "The slab's 5 methods with dispersion agree on the sign, and span 0.19 eV, or 23% of r²SCAN+rVV10's value."}, "held_by": "1 bond between its O and the face's Hf and 1 hydrogen bond between its H and the face's Cl", "shortest_distances_Å": {"its O to the face's Hf": 2.32, "its H to the face's Cl": 2.19}, "states": {"the surface alone": {"bonded_neighbours_Å": {"Hf73": "O59 1.96, O63 2.05, O76 2.08, O77 2.09, O66 2.21, O67 2.22", "Cl127": "Si116 2.10"}, "bader_charges_e": {"Hf73": 2.67, "Cl127": -0.79}, "gap_eV": {"r²SCAN+rVV10": 4.29, "HSE06-D3(BJ)": 5.41}, "band_edges_from_the_vacuum_eV": {"r²SCAN+rVV10": {"highest_filled": -5.99, "lowest_empty": -1.71}, "HSE06-D3(BJ)": {"highest_filled": -6.7, "lowest_empty": -1.29}}, "dipole_e_Å": 0.24}, "the free molecule": {"bonded_neighbours_Å": {"O142": "H143 0.96, H144 0.96", "H144": "O142 0.96"}, "bader_charges_e": {"O142": -1.13, "H144": 0.57}, "homo_lumo_gap_eV": {"r²SCAN+rVV10": 7.22, "HSE06-D3(BJ)": 7.97}}, "the bound molecule": {"bonded_neighbours_Å": {"Hf73": "O59 2.00, O63 2.08, O76 2.08, O77 2.11, O66 2.24, O67 2.24, O142 2.32", "Cl127": "Si116 2.09", "O142": "H144 0.97, H143 0.97, Hf73 2.32", "H144": "O142 0.97"}, "bader_charges_e": {"Hf73": 2.71, "Cl127": -0.8, "O142": -1.22, "H144": 0.61, "sum over the atoms from the gas": 0.02}, "gap_eV": {"r²SCAN+rVV10": 4.28, "HSE06-D3(BJ)": 5.4}, "dipole_e_Å": 0.37}}, "vibrations": {"method": "r²SCAN+rVV10, harmonic, with imaginary wavenumbers written as negative", "moving_atoms": "H2ClO", "zero_point_energy_less_the_reactants_eV": 0.1, "wavenumbers_per_cm": [3766, 3688, 1603, 556, 475, 390, 333, 282, 186, 145, 126, 94]}, "positions_Å": "O59 6.97 -0.36 13.54; O63 8.85 1.70 14.24; O66 6.54 1.87 15.11; O67 8.28 -2.06 14.84; Hf73 7.93 0.12 15.23; O76 9.96 -0.31 15.39; O77 6.34 -0.33 16.54; Si116 12.23 4.01 18.48; Cl127 10.68 2.96 17.56; O142 8.30 1.33 17.18; H143 8.01 2.26 17.10; H144 9.19 1.36 17.55"}, "reactions": [{"sort": "the group's replacement by the co-reactant", "equation": "C₃H₇Cl₂OSi* + H₂O → C₃H₈Cl₂OSi + OH*", "reacting_bonds": {"where_the_path's_search_began": "at a Hf atom bonded to seven O, for the second molecule that was tried", "bonds_to_form": ["H143–O101", "O142–Hf55"], "bonds_to_break": ["O142–H143"], "bonds_free_to_break_or_stay": ["Cl114–Hf71", "O101–Hf55"]}, "outcome": "One saddle was found on the path.", "values": [{"quantity": "barrier, from the bound molecule to the highest saddle", "eV": {"r²SCAN+rVV10": 1.06, "HSE06-D3(BJ)": 1.03, "optB88-vdW": 0.97, "rev-vdW-DF2": 0.93, "ωB97M-V": 1.19}, "agreement": "The slab's 5 methods with dispersion span 0.26 eV, or 25% of r²SCAN+rVV10's value."}, {"quantity": "energy of the highest saddle, from the reactants apart", "eV": {"r²SCAN+rVV10": 0.24, "HSE06-D3(BJ)": 0.33, "optB88-vdW": 0.26, "rev-vdW-DF2": 0.29, "ωB97M-V": 0.39}, "agreement": "The slab's 5 methods with dispersion agree on the sign, and span 0.15 eV, or 63% of r²SCAN+rVV10's value."}, {"quantity": "reaction energy with all the products on the surface, from the reactants apart", "eV": {"r²SCAN+rVV10": 0.1, "HSE06-D3(BJ)": 0.15, "optB88-vdW": 0.11, "rev-vdW-DF2": 0.13, "ωB97M-V": 0.21}, "agreement": "The slab's 5 methods with dispersion agree on the sign, and span 0.11 eV, or 110% of r²SCAN+rVV10's value."}, {"quantity": "reaction energy with the by-product in the gas, from the reactants apart", "eV": {"r²SCAN+rVV10": 0.94, "HSE06-D3(BJ)": 1.12, "optB88-vdW": 1.08, "rev-vdW-DF2": 0.85, "ωB97M-V": 1.08}, "agreement": "The slab's 5 methods with dispersion agree on the sign, and span 0.27 eV, or 29% of r²SCAN+rVV10's value."}, {"quantity": "desorption energy of the by-product, which includes the surface's relaxation afterwards, with no barrier searched for", "eV": {"r²SCAN+rVV10": 0.83, "HSE06-D3(BJ)": 0.98, "optB88-vdW": 0.97, "rev-vdW-DF2": 0.71, "ωB97M-V": 0.87}, "agreement": "The slab's 5 methods with dispersion agree on the sign, and span 0.27 eV, or 33% of r²SCAN+rVV10's value."}], "states": [{"state": "the path's start", "is": "a minimum", "energy_eV": -0.38, "lengths_Å": {"H143–O101": 1.89, "O142–Hf55": 4.12, "O142–H143": 0.97, "Cl114–Hf71": 3.02, "O101–Hf55": 2.1}}, {"state": "the saddle", "is": "a saddle", "energy_eV": 0.24, "lengths_Å": {"H143–O101": 1.24, "O142–Hf55": 2.19, "O142–H143": 1.14, "Cl114–Hf71": 3.07, "O101–Hf55": 3.09}, "angles_deg": {"O142–H143–O101": 163, "Hf55–O101–H143": 53, "H143–O142–Hf55": 94, "O101–Hf55–O142": 49}, "imaginary_wavenumber_per_cm": 82, "bonded_neighbours_Å": {"Hf55": "O70 2.05, O81 2.08, O72 2.15, O94 2.18, O142 2.19, O51 2.22, O96 2.28", "Hf71": "O98 2.00, O56 2.04, O80 2.07, O70 2.14, O67 2.23, O61 2.28, Cl114 3.07", "O101": "H143 1.24, Si103 1.58", "Cl114": "Si103 2.07, Hf71 3.07", "O142": "H144 0.97, H143 1.14, Hf55 2.19", "H143": "O142 1.14, O101 1.24"}, "bader_charges_e": {"Hf55": 2.75, "Hf71": 2.72, "O101": -1.55, "Cl114": -0.79, "O142": -1.25, "H143": 0.65}, "gap_eV": {"r²SCAN+rVV10": 4.28, "HSE06-D3(BJ)": 5.4}, "dipole_e_Å": 0.25}, {"state": "the path's end", "is": "a minimum", "energy_eV": 0.1, "lengths_Å": {"H143–O101": 1.02, "O142–Hf55": 2.07, "O142–H143": 1.5, "Cl114–Hf71": 3.42, "O101–Hf55": 3.99}, "bonded_neighbours_Å": {"Hf55": "O70 2.04, O142 2.07, O81 2.10, O72 2.17, O94 2.19, O96 2.23, O51 2.26", "Hf71": "O98 2.01, O56 2.04, O80 2.06, O70 2.13, O67 2.21, O61 2.27", "O101": "H143 1.02, Si103 1.60", "Cl114": "Si103 2.07", "O142": "H144 0.96, Hf55 2.07", "H143": "O101 1.02"}, "bader_charges_e": {"Hf55": 2.74, "Hf71": 2.72, "O101": -1.52, "Cl114": -0.79, "O142": -1.26, "H143": 0.66}, "gap_eV": {"r²SCAN+rVV10": 4.28, "HSE06-D3(BJ)": 5.4}, "dipole_e_Å": 0.19}, {"state": "the surface after the step", "is": "a minimum", "lengths_Å": {"O142–Hf55": 2.0}, "bonded_neighbours_Å": {"Hf55": "O142 2.00, O70 2.05, O81 2.13, O72 2.17, O94 2.19, O96 2.22, O51 2.35", "Hf71": "O98 2.00, O56 2.04, O80 2.06, O70 2.12, O67 2.21, O61 2.23", "O142": "H144 0.96, Hf55 2.00"}, "bader_charges_e": {"Hf55": 2.74, "Hf71": 2.71, "O142": -1.26}, "gap_eV": {"r²SCAN+rVV10": 4.28, "HSE06-D3(BJ)": 5.4}, "band_edges_from_the_vacuum_eV": {"r²SCAN+rVV10": {"highest_filled": -6.03, "lowest_empty": -1.75}, "HSE06-D3(BJ)": {"highest_filled": -6.75, "lowest_empty": -1.35}}, "dipole_e_Å": 0.21}, {"state": "the leaving gas", "is": "a molecule of SiC₃H₈OCl₂", "lengths_Å": {"H143–O101": 0.96}, "bonded_neighbours_Å": {"O101": "H143 0.96, Si103 1.62", "Cl114": "Si103 2.05", "H143": "O101 0.96"}, "bader_charges_e": {"O101": -1.43, "Cl114": -0.79, "H143": 0.61}, "homo_lumo_gap_eV": {"r²SCAN+rVV10": 7.41, "HSE06-D3(BJ)": 7.77}}], "vibrations_at_its_top": {"method": "r²SCAN+rVV10, harmonic, with imaginary wavenumbers written as negative", "moving_atoms": "C3H10Cl2O2Si", "zero_point_energy_less_the_reactants_eV": 0.04, "wavenumbers_per_cm": [3728, 3483, 3091, 3085, 3056, 3031, 3016, 3011, 2990, 1579, 1498, 1490, 1484, 1439, 1427, 1397, 1359, 1331, 1234, 1224, 1131, 1082, 1043, 1009, 924, 911, 883, 804, 756, 740, 705, 686, 632, 603, 518, 455, 379, 322, 304, 268, 257, 228, 211, 203, 180, 122, 98, 95, 79, 79, 53, 50, 26, -68]}, "positions_Å": {"the saddle": "O51 3.86 2.82 15.47; Hf55 4.14 4.58 16.80; O56 6.74 6.87 13.49; O61 8.26 4.69 14.80; O67 7.97 8.77 14.81; O70 5.82 5.34 15.93; Hf71 7.40 6.71 15.42; O72 5.26 2.90 17.56; O80 9.45 6.85 15.56; O81 3.18 5.09 15.03; O94 3.20 6.54 17.02; O96 2.18 3.51 17.29; O98 6.51 7.87 16.79; O101 5.73 6.17 18.92; Si103 7.11 5.79 19.60; C104 9.52 7.79 22.46; C105 9.10 6.72 21.46; C106 7.72 6.98 20.87; H107 8.81 7.85 23.29; H108 9.54 8.78 21.98; H109 10.51 7.60 22.87; H110 9.84 6.66 20.66; H111 9.10 5.74 21.96; H112 7.69 7.96 20.38; H113 6.96 7.02 21.66; Cl114 8.50 5.62 18.07; Cl115 7.00 3.88 20.44; O142 3.84 4.77 18.97; H143 4.73 5.47 19.11; H144 3.06 5.28 19.21", "the surface after the step": "O51 3.86 2.82 15.40; Hf55 4.19 4.65 16.83; O56 6.73 6.88 13.47; O61 8.27 4.70 14.80; O67 7.96 8.76 14.82; O70 5.87 5.35 15.88; Hf71 7.44 6.68 15.38; O72 5.15 2.84 17.56; O80 9.48 6.83 15.60; O81 3.21 5.13 15.00; O94 3.11 6.54 17.05; O96 2.26 3.68 17.34; O98 6.76 7.67 16.97; O142 4.77 5.17 18.67; H144 4.55 5.92 19.23"}}, {"sort": "the group's removal with the co-reactant", "equation": "C₃H₇Cl₂Si* + H₂O → C₃H₈Cl₂OSi + H*", "reacting_bonds": {"where_the_path's_search_began": "with its hydrogen going to an O atom bonded to one Hf and one Si, for the second molecule that was tried", "bonds_to_form": ["Si103–O142", "H143–O101"], "bonds_to_break": ["O142–H143", "Si103–O101"], "bonds_free_to_break_or_stay": ["Cl114–Hf71"]}, "outcome": "Two saddles were found on the path.", "doubts": ["Some of these results are doubtful; see the notes after them."], "values": [{"quantity": "barrier, from the bound molecule to the highest saddle", "eV": {"r²SCAN+rVV10": 1.63, "HSE06-D3(BJ)": 1.59, "optB88-vdW": 1.56, "rev-vdW-DF2": 1.48, "ωB97M-V": 1.69}, "agreement": "The slab's 5 methods with dispersion span 0.21 eV, or 13% of r²SCAN+rVV10's value."}, {"quantity": "energy of the highest saddle, from the reactants apart", "eV": {"r²SCAN+rVV10": 0.8, "HSE06-D3(BJ)": 0.89, "optB88-vdW": 0.85, "rev-vdW-DF2": 0.84, "ωB97M-V": 0.88}, "agreement": "The slab's 5 methods with dispersion agree on the sign, and span 0.09 eV, or 11% of r²SCAN+rVV10's value."}, {"quantity": "reaction energy with all the products on the surface, from the reactants apart", "eV": {"r²SCAN+rVV10": 0.49, "HSE06-D3(BJ)": 0.6, "optB88-vdW": 0.51, "rev-vdW-DF2": 0.49, "ωB97M-V": 0.6}, "agreement": "The slab's 5 methods with dispersion agree on the sign, and span 0.11 eV, or 22% of r²SCAN+rVV10's value."}, {"quantity": "reaction energy with the by-product in the gas, from the reactants apart", "eV": {"r²SCAN+rVV10": 0.94, "HSE06-D3(BJ)": 1.12, "optB88-vdW": 1.08, "rev-vdW-DF2": 0.85, "ωB97M-V": 1.08}, "agreement": "The slab's 5 methods with dispersion agree on the sign, and span 0.27 eV, or 29% of r²SCAN+rVV10's value."}, {"quantity": "desorption energy of the by-product, which includes the surface's relaxation afterwards, with no barrier searched for", "eV": {"r²SCAN+rVV10": 0.45, "HSE06-D3(BJ)": 0.52, "optB88-vdW": 0.57, "rev-vdW-DF2": 0.36, "ωB97M-V": 0.49}, "agreement": "The slab's 5 methods with dispersion agree on the sign, and span 0.21 eV, or 47% of r²SCAN+rVV10's value."}], "notes": ["Where two minima follow each other on the path, the saddle between them wasn't located. They can differ in conformation or in bonding."], "states": [{"state": "saddle 2", "is": "a saddle", "energy_eV": 0.8, "lengths_Å": {"Si103–O142": 1.66, "H143–O101": 0.96, "O142–H143": 1.95, "Si103–O101": 2.24, "Cl114–Hf71": 3.88}, "angles_deg": {"H143–O142–Si103": 86, "O101–Si103–O142": 74, "O142–H143–O101": 106, "Si103–O101–H143": 93}, "imaginary_wavenumber_per_cm": 81, "bonded_neighbours_Å": {"Hf71": "O98 2.00, O56 2.04, O80 2.06, O70 2.12, O67 2.21, O61 2.24", "O101": "H143 0.96, Hf55 2.09, Si103 2.24", "Si103": "O142 1.66, O101 2.24, C106 1.89, Cl114 2.09, Cl115 2.09", "Cl114": "Si103 2.09", "O142": "H144 0.96, Si103 1.66", "H143": "O101 0.96"}, "bader_charges_e": {"Hf71": 2.71, "O101": -1.3, "Si103": 3.06, "Cl114": -0.78, "O142": -1.42, "H143": 0.59}, "gap_eV": {"r²SCAN+rVV10": 4.28, "HSE06-D3(BJ)": 5.4}, "dipole_e_Å": 0.21}, {"state": "the path's end", "is": "a minimum", "energy_eV": 0.49, "lengths_Å": {"Si103–O142": 1.64, "H143–O101": 0.96, "O142–H143": 2.08, "Si103–O101": 3.33, "Cl114–Hf71": 4.78}, "bonded_neighbours_Å": {"Hf71": "O98 2.00, O56 2.05, O80 2.06, O70 2.12, O67 2.20, O61 2.23", "O101": "H143 0.96, Hf55 1.97", "Si103": "O142 1.64, C106 1.85, Cl114 2.05, Cl115 2.05", "Cl114": "Si103 2.05", "O142": "H144 0.96, Si103 1.64", "H143": "O101 0.96"}, "bader_charges_e": {"Hf71": 2.71, "O101": -1.28, "Si103": 3.06, "Cl114": -0.78, "O142": -1.44, "H143": 0.6}, "gap_eV": {"r²SCAN+rVV10": 4.28, "HSE06-D3(BJ)": 5.39}, "dipole_e_Å": 0.51}, {"state": "the surface after the step", "is": "a minimum", "lengths_Å": {"H143–O101": 0.96}, "bonded_neighbours_Å": {"Hf71": "O98 2.00, O56 2.05, O80 2.06, O70 2.12, O67 2.21, O61 2.23", "O101": "H143 0.96, Hf55 2.00", "H143": "O101 0.96"}, "bader_charges_e": {"Hf71": 2.71, "O101": -1.26, "H143": 0.57}, "gap_eV": {"r²SCAN+rVV10": 4.28, "HSE06-D3(BJ)": 5.4}, "band_edges_from_the_vacuum_eV": {"r²SCAN+rVV10": {"highest_filled": -6.02, "lowest_empty": -1.74}, "HSE06-D3(BJ)": {"highest_filled": -6.74, "lowest_empty": -1.34}}, "dipole_e_Å": 0.22}], "notes_on_the_results": {"doubts": ["The path's start lies 0.51 eV above the adsorbed complex. No path up to it was converged, so a higher saddle may lie there.", "Intermediate 2 lies 0.77 eV above intermediate 1. No path up to it was converged, so a higher saddle may lie there.", "By intermediate 1, Si103–Cl114 parted too. The energies include that.", "Another proposed path, which might be lower, came to nothing in DFT. It reacted in another way first."]}}], "rates": {"about": "Rates are by transition-state theory, from each named method's energies on r²SCAN+rVV10's structures, with a value for each temperature. The spread is the range of the methods' logarithms. rev-vdW-DF2 and optB88-vdW are close kin, so their agreement shows little. Gases are ideal, with their translation, rigid rotation, symmetry number and spin. Calculated vibrations are r²SCAN+rVV10's harmonic ones, of the whole molecule and of the surface's light atoms that it engages. A small imaginary one counts as real, and any under 50 cm⁻¹ is raised to that. Estimated vibrations come from a rule of ours, which turns a gas's rigid motions into soft vibrations and is fitted to calculated ones, so their prefactors are only typical ones. On 919 calculated states, most of them outside that fit, it misses the free energy's thermal part by 12% on average (about 13-fold in a rate at 280 °C), and by far more with bulky ligands, so it's shifted to match a like calculated state where there is one. Every site is taken to cover 0.2 nm², to match the calculated one, to ignore its neighbours and to trap each molecule that strikes it while it's empty. Desorption follows from that by detailed balance. “At once” marks a constant over kT/h, about 10¹³ s⁻¹, where this theory fails and no spread is given. A reaction's rate is how fast an unreacted site is converted for good, if that were its only reaction. A layer's group that leaves as a molecule counts as lost only once it's in the gas. The rate includes the wait for a molecule, so it can't exceed the collisions, and methods that all reach that limit may still differ on the barrier. Tunnelling, other conformers and a weakly bound molecule's free gliding are left out, so the spread isn't the whole error. These are single steps on an ideal face, and not rates of growth.", "celsius": [150, 250, 350, 450], "gas_pressure_Pa": 10, "log10_collisions_with_a_site_per_second": [4.8, 4.7, 4.7, 4.7], "the_whole_molecule": {"vibrations": "calculated", "entropy_of_adsorption_J_per_mol_K_at_250_C_and_1_bar": -142, "desorption": {"log10_prefactor_per_second_at_250_C": 15.9, "arrhenius_activation_energy_eV_at_250_C": {"r²SCAN+rVV10": 0.71, "rev-vdW-DF2": 0.52, "optB88-vdW": 0.6, "HSE06-D3(BJ)": 0.58, "ωB97M-V": 0.69}, "log10_rate_constant_per_second": {"r²SCAN+rVV10": [7.4, 9.1, 10.2, 10.9], "rev-vdW-DF2": [9.7, 10.9, 11.7, 12.2], "optB88-vdW": [8.8, 10.2, 11.1, 11.7], "HSE06-D3(BJ)": [9.0, 10.3, 11.2, 11.8], "ωB97M-V": [7.7, 9.3, 10.4, 11.1], "spread": [2.3, 1.8, 1.5, 1.3]}}, "log10_share_of_sites_taken_if_it_did_not_react": {"r²SCAN+rVV10": [-2.7, -4.4, -5.5, -6.3], "rev-vdW-DF2": [-4.9, -6.2, -7.0, -7.6], "optB88-vdW": [-4.0, -5.4, -6.4, -7.1], "HSE06-D3(BJ)": [-4.2, -5.6, -6.5, -7.2], "ωB97M-V": [-2.9, -4.6, -5.7, -6.4], "spread": [2.2, 1.8, 1.5, 1.3]}}, "reactions": [{"equation": "C₃H₇Cl₂OSi* + H₂O → C₃H₈Cl₂OSi + OH*", "vibrations": "calculated", "over_its_transition_state_from_the_bound_molecule": {"log10_prefactor_per_second_at_250_C": 11.6, "arrhenius_activation_energy_eV_at_250_C": {"r²SCAN+rVV10": 0.96, "rev-vdW-DF2": 0.83, "optB88-vdW": 0.87, "HSE06-D3(BJ)": 0.93, "ωB97M-V": 1.09}, "log10_rate_constant_per_second": {"r²SCAN+rVV10": [0.2, 2.4, 3.9, 4.9], "rev-vdW-DF2": [1.8, 3.7, 5.0, 5.9], "optB88-vdW": [1.3, 3.3, 4.6, 5.6], "HSE06-D3(BJ)": [0.6, 2.7, 4.2, 5.2], "ωB97M-V": [-1.4, 1.1, 2.8, 4.0], "spread": [3.2, 2.6, 2.2, 1.9]}}, "log10_reverse_rate_constant_per_second": {"r²SCAN+rVV10": [10.8, 10.9, 11.1, 11.1], "rev-vdW-DF2": [10.4, 10.7, 10.8, 11.0], "optB88-vdW": [10.5, 10.8, 10.9, 11.0], "HSE06-D3(BJ)": [10.1, 10.4, 10.6, 10.8], "ωB97M-V": [10.2, 10.5, 10.7, 10.8], "spread": [0.7, 0.5, 0.5, 0.3]}, "desorption_of_its_by_product": {"log10_prefactor_per_second_at_250_C": 18.6, "arrhenius_activation_energy_eV_at_250_C": {"r²SCAN+rVV10": 0.75, "rev-vdW-DF2": 0.63, "optB88-vdW": 0.89, "HSE06-D3(BJ)": 0.89, "ωB97M-V": 0.78}, "log10_rate_constant_per_second": {"r²SCAN+rVV10": [9.7, 11.4, 12.6, "at once"], "rev-vdW-DF2": [11.1, 12.6, "at once", "at once"], "optB88-vdW": [8.0, 10.1, 11.4, 12.4], "HSE06-D3(BJ)": [8.0, 10.1, 11.4, 12.4], "ωB97M-V": [9.3, 11.1, 12.3, 13.1], "spread": [3.1, 2.5, null, null]}}, "log10_chance_that_a_colliding_molecule_reacts_before_it_leaves": {"r²SCAN+rVV10": [-8.3, -6.8, -6.3, -6.0], "rev-vdW-DF2": [-8.0, -7.2, -6.7, -6.4], "optB88-vdW": [-10.0, -7.7, -6.6, -6.1], "HSE06-D3(BJ)": [-10.5, -8.1, -7.1, -6.7], "ωB97M-V": [-10.1, -8.3, -7.6, -7.1], "spread": [2.5, 1.5, 1.3, 1.1]}, "log10_rate_per_site_per_second_if_it_were_the_only_reaction": {"r²SCAN+rVV10": [-3.6, -2.1, -1.6, -1.3], "rev-vdW-DF2": [-3.2, -2.5, -2.0, -1.7], "optB88-vdW": [-5.2, -2.9, -1.9, -1.5], "HSE06-D3(BJ)": [-5.7, -3.4, -2.4, -2.0], "ωB97M-V": [-5.3, -3.5, -2.9, -2.4], "spread": [2.5, 1.4, 1.3, 1.1]}}, {"equation": "C₃H₇Cl₂Si* + H₂O → C₃H₈Cl₂OSi + H*", "vibrations": "calculated and estimated", "over_its_transition_state_from_the_bound_molecule": {"log10_prefactor_per_second_at_250_C": 11.6, "log10_rate_constant_per_second": {"r²SCAN+rVV10": [-7.2, -3.6, -1.1, 0.6], "rev-vdW-DF2": [-5.4, -2.2, 0.1, 1.7], "optB88-vdW": [-6.4, -2.9, -0.6, 1.1], "HSE06-D3(BJ)": [-6.8, -3.2, -0.9, 0.9], "ωB97M-V": [-7.9, -4.1, -1.6, 0.2], "spread": [2.5, 1.9, 1.7, 1.5]}}, "log10_rate_per_site_per_second_if_it_were_the_only_reaction": {"r²SCAN+rVV10": [-9.8, -7.9, -6.6, -5.6], "rev-vdW-DF2": [-10.3, -8.3, -6.9, -5.9], "optB88-vdW": [-10.4, -8.4, -7.0, -6.0], "HSE06-D3(BJ)": [-11.0, -8.8, -7.4, -6.3], "ωB97M-V": [-10.8, -8.7, -7.3, -6.2], "spread": [1.2, 0.9, 0.8, 0.7]}}]}, "notes_on_the_results": {"doubts": ["The layer is crowded, in that its weakest molecule gains 0.5 eV less than a lone one in r²SCAN+rVV10. Any one molecule's loss can relieve that, so a fast loss may only thin the layer."]}, "run_times": ["r²SCAN+rVV10 relaxation, with the learned potential PET-MAD choosing the steps, 11 runs (129 to 144 atoms): 56 to 485 s each on 16 vCPUs (AMD EPYC, Intel Xeon).", "r²SCAN+rVV10 single point, with a search for lower electronic states, 20 runs (129 to 144 atoms): 123 to 563 s each on 16 vCPUs (AMD EPYC, Intel Xeon).", "r²SCAN+rVV10 relaxation of a molecule in the DFT code, with the learned potential PET-MAD choosing the steps, 3 runs (3 to 15 atoms): 14 to 81 s each on 8 vCPUs (AMD EPYC, Intel Xeon).", "r²SCAN+rVV10 single point of a molecule in the DFT code, with a search for lower electronic states, 3 runs (3 to 15 atoms): 15 to 108 s each on 8 vCPUs (AMD EPYC, Intel Xeon).", "search for the step's paths with the learned potential PET-MAD and D3(BJ), 2 runs (144 atoms): 4,278 to 5,707 s each on 32 vCPUs (AMD EPYC, Intel Xeon).", "r²SCAN+rVV10 search for saddles and their ends in the DFT code, with the learned potential PET-MAD choosing the steps, 2 runs (144 atoms): 796 to 1,695 s each on 16 vCPUs (AMD EPYC, Intel Xeon).", "anneals by molecular dynamics, and relaxations with a learned potential, and not DFT, 2 runs (129 atoms): 53 to 107 s each on one shared H100.", "rev-vdW-DF2 single point of a molecule in the DFT code, with a search for lower electronic states, 3 runs (3 to 15 atoms): 9 to 75 s each on 8 vCPUs (AMD EPYC, Intel Xeon).", "optB88-vdW single point of a molecule in the DFT code, with a search for lower electronic states, 3 runs (3 to 15 atoms): 16 to 86 s each on 8 vCPUs (AMD EPYC, Intel Xeon).", "HSE06-D3(BJ) single point of a molecule in the DFT code, with a search for lower electronic states, 2 runs (3 to 15 atoms): 10 to 120 s each on 8 vCPUs (AMD EPYC, Intel Xeon).", "ωB97M-V single point of a molecule in the DFT code, with a search for lower electronic states, 2 runs (3 to 15 atoms): 44 to 265 s each on 8 vCPUs (AMD EPYC, Intel Xeon).", "HSE06-D3(BJ) single point of a molecule in the DFT code, with a search for lower electronic states (15 atoms): 29 s on 16 vCPUs (AMD EPYC).", "ωB97M-V single point of a molecule in the DFT code, with a search for lower electronic states (15 atoms): 93 s on 16 vCPUs (AMD EPYC).", "rev-vdW-DF2 single point, with a search for lower electronic states (141 atoms): 66 s on 16 vCPUs (AMD EPYC).", "optB88-vdW single point, with a search for lower electronic states (141 atoms): 83 s on 16 vCPUs (AMD EPYC).", "HSE06-D3(BJ) single point, with a search for lower electronic states (141 atoms): 557 s on 16 vCPUs (AMD EPYC).", "ωB97M-V single point, with a search for lower electronic states (141 atoms): 2,594 s on 16 vCPUs (AMD EPYC).", "rev-vdW-DF2 single points on 4 structures in the DFT code, with a search for lower electronic states (144 atoms): 253 s on 16 vCPUs (AMD EPYC).", "optB88-vdW single points on 4 structures in the DFT code, with a search for lower electronic states (144 atoms): 257 s on 16 vCPUs (AMD EPYC).", "HSE06-D3(BJ) single points on 4 structures in the DFT code, with a search for lower electronic states (144 atoms): 2,497 s on 16 vCPUs (AMD EPYC).", "ωB97M-V single points on 4 structures in the DFT code, with a search for lower electronic states (144 atoms): 9,550 s on 16 vCPUs (AMD EPYC).", "rev-vdW-DF2 single points on 5 structures in the DFT code, with a search for lower electronic states (144 atoms): 312 s on 16 vCPUs (AMD EPYC).", "optB88-vdW single points on 5 structures in the DFT code, with a search for lower electronic states (144 atoms): 866 s on 16 vCPUs (Intel Xeon).", "HSE06-D3(BJ) single points on 5 structures in the DFT code, with a search for lower electronic states (144 atoms): 10,011 s on 16 vCPUs (Intel Xeon).", "ωB97M-V single points on 5 structures in the DFT code, with a search for lower electronic states (144 atoms): 14,537 s on 16 vCPUs (Intel Xeon).", "r²SCAN+rVV10 force constants by finite differences in the DFT code, 10 runs (129 to 144 atoms): 164 to 1,866 s each on 16 vCPUs (AMD EPYC, Intel Xeon).", "r²SCAN+rVV10 force constants by finite differences in the DFT code, 2 runs (3 to 15 atoms): 57 to 1,057 s each on 8 vCPUs (AMD EPYC, Intel Xeon)."]}